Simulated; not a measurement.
{"formula": "Cu3SeS", "space_group": "P6_3mc", "property": "orbital make-up of the electronic states", "method": {"name": "r²SCAN, with Löwdin's projections of the states", "program": "our DFT code", "known_error": "In our tests on 61 crystals, our DFT code and VASP agreed within 0.05 eV on a centre and 1 point on a share nine times in ten, but another choice of orbitals often changes a share by 10 to 60% of itself, and typically moves a centre by 0.1 eV, or by 0.3 for an early metal's d and 0.7 for a metal's p."}, "notes": ["Our DFT code projects the states on free atoms' orbitals, made orthogonal by Löwdin's method, and our own script averages over energy, so counts and shares are approximate.", "A shell's centre is the mean energy of the middle 80% of its filled states, over all its element's atoms, and its marks are the means around their 10% and 90% points. Its count includes its share of the bonds, so a formally empty shell has one too.", "Energies are from the Fermi level, and states are counted down to −12 eV, or −17 for Se 4p and S 3p. A shell may have gaps between its marks, so its centre is a mean and needn't be a level. Weight in a distant band can pull a mark far out, and the centre too.", "Densities of states are of both spins, and are converged to about 5%, except beside narrow peaks and in dips. Those at the Fermi level are averaged over about 0.1 eV, so beside a steep edge they take in its tail.", "The rest of the states lies in shells that aren't named, such as most elements' outer s, or in no orbital, as between the atoms. Most metals' empty p shells aren't projected on, so their neighbours' counts and shares take in part of that weight.", "These states are calculated without spin–orbit coupling, which would split Se 4p."], "structure": {"cell": {"a": 3.84, "c": 13.228}, "sites": [["Cu", "2a", 0, 0, 0], ["Cu", "2b", "1/3", "2/3", 0.1253], ["Cu", "2b", "1/3", "2/3", 0.7864], ["Se", "2a", 0, 0, 0.2068], ["S", "2b", "1/3", "2/3", 0.9543]], "relaxed_in": "r²SCAN", "starting_structure": "a calculated one from the Alexandria database"}, "values": {"filled_shells": {"Cu 3d": {"electrons_per_atom": 9.7, "centre_eV": -2.35, "lower_mark_eV": -4.0, "upper_mark_eV": -1.1}, "Se 4p": {"electrons_per_atom": 4.9, "centre_eV": -4.22, "lower_mark_eV": -6.4, "upper_mark_eV": -0.6}, "S 3p": {"electrons_per_atom": 4.9, "centre_eV": -4.11, "lower_mark_eV": -6.0, "upper_mark_eV": -0.6}}, "states_at_the_fermi_level_per_eV_per_atom": 0.57, "mean_states_per_eV_per_atom_in_ranges_from_the_fermi_level": {"−1.5 to 0 eV": 0.93, "−0.3 to 0 eV": 0.67, "0 to 0.3 eV": 0.42, "0 to 1.5 eV": 0.13}, "shares_at_the_fermi_level_percent": {"Cu 3d": 48, "S 3p": 24, "Se 4p": 24, "the rest": 5}, "states_at_the_fermi_level_per_eV_per_atom_of_its_element": {"Cu 3d": 0.45, "Se 4p": 0.67, "S 3p": 0.69}}, "ground_state": {"method": "r²SCAN", "program": "our DFT code", "energy_above_hull_meV_per_atom": 51, "magnetic_order": "none"}, "notes_on_the_results": {"notes": ["Within 1.5 eV of the Fermi level the density of states, per eV and atom and averaged over about 0.1 eV, is highest (1.28) at the lower end of that range. Unaveraged, it is under 0.002, as in a gap or a very light band, from about +0.88 to +1.63 eV."]}, "run_times": {"this_property": ["Our DFT code, r²SCAN single point with density of states (10 atoms, 363 k-points, 2,000-point k-mesh for the density of states): 23 s on 16 vCPUs (AMD EPYC)."]}}